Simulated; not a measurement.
{"formula": "Ag5ZnGa", "space_group": "P4/mmm", "property": "orbital make-up of the electronic states", "method": {"name": "r²SCAN, with Löwdin's projections of the states", "program": "our DFT code", "known_error": "In our tests on 61 crystals, our DFT code and VASP agreed within 0.05 eV on a centre and 1 point on a share nine times in ten, but another choice of orbitals often changes a share by 10 to 60% of itself, and typically moves a centre by 0.1 eV, or by 0.3 for an early metal's d and 0.7 for a metal's p."}, "notes": ["Our DFT code projects the states on free atoms' orbitals, made orthogonal by Löwdin's method, and our own script averages over energy, so counts and shares are approximate.", "A shell's centre is the mean energy of the middle 80% of its filled states, over all its element's atoms, and its marks are the means around their 10% and 90% points. Its count includes its share of the bonds, so a formally empty shell has one too.", "In our tests against measurement (in arXiv:1505.05245 and arXiv:2007.11150), r²SCAN put the d states of Zn and Cd 1.6 to 3.2 eV too high.", "Energies are from the Fermi level, and states are counted down to −12 eV, or −17 for Zn 3d, Ga 4s and Ga 4p. A shell may have gaps between its marks, so its centre is a mean and needn't be a level. Weight in a distant band can pull a mark far out, and the centre too.", "Densities of states are of both spins, and are converged to about 5%, except beside narrow peaks and in dips. Those at the Fermi level are averaged over about 0.1 eV, so beside a steep edge they take in its tail."], "caution": "Some of these results are doubtful; see the notes after them.", "structure": {"cell": {"a": 4.206, "c": 6.96}, "sites": [["Ag", "1a", 0, 0, 0], ["Ag", "4i", 0, 0.5, 0.277], ["Zn", "1b", 0, 0, 0.5], ["Ga", "1c", 0.5, 0.5, 0]], "relaxed_in": "r²SCAN", "starting_structure": "a calculated one from the Alexandria database"}, "values": {"filled_shells": {"Ag 4d": {"electrons_per_atom": 9.8, "centre_eV": -5.02, "lower_mark_eV": -6.3, "upper_mark_eV": -3.9}, "Zn 3d": {"electrons_per_atom": 10.0, "centre_eV": -7.76, "lower_mark_eV": -7.9, "upper_mark_eV": -6.8}, "Ga 4s": {"electrons_per_atom": 1.5, "centre_eV": -6.27, "lower_mark_eV": -8.6, "upper_mark_eV": -1.3}, "Ga 4p": {"electrons_per_atom": 2.6, "centre_eV": -3.18, "lower_mark_eV": -6.3, "upper_mark_eV": -0.3}}, "states_at_the_fermi_level_per_eV_per_atom": 0.35, "mean_states_per_eV_per_atom_in_ranges_from_the_fermi_level": {"−1.5 to 0 eV": 0.29, "−0.3 to 0 eV": 0.35, "0 to 0.3 eV": 0.33, "0 to 1.5 eV": 0.29}, "shares_at_the_fermi_level_percent": {"Ga 4p": 32, "Ag 4d": 13, "Ga 4s": 5, "the rest": 50}, "states_at_the_fermi_level_per_eV_per_atom_of_its_element": {"Ag 4d": 0.061, "Zn 3d": 0.007, "Ga 4s": 0.12, "Ga 4p": 0.77}}, "ground_state": {"method": "r²SCAN", "program": "our DFT code", "energy_above_hull_meV_per_atom": 111, "magnetic_order": "none"}, "notes_on_the_results": {"notes": ["Within 1.5 eV of the Fermi level the density of states, per eV and atom and averaged over about 0.1 eV, is highest (0.37) at −0.30 eV. Within 1.5 eV of the Fermi level it is lowest (0.23) at −1.20 eV.", "The rest of the states lies in shells that aren't named, such as most elements' outer s, or in no orbital, as between the atoms. At the Fermi level it is so large that the named shells are a poor description. Most metals' empty p shells aren't projected on, so their neighbours' counts and shares take in part of that weight."]}, "run_times": {"this_property": ["Our DFT code, r²SCAN single point with density of states (7 atoms, 405 k-points, 2,560-point k-mesh for the density of states): 99 s on 4 vCPUs (Intel Xeon)."]}}